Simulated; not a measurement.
{"formula": "TbHoNCl3", "space_group": "C2/m", "property": "effective masses", "method": {"name": "r²SCAN+rVV10 without spin–orbit coupling or phonons, as the bare bands' conductivity masses, averaged over each edge's carriers at 300 K", "program": "Our DFT code and BoltzTraP2 26.3.1", "known_error": "We have no test with 4f electrons in the core, and in our tests against HSE06 with spin–orbit coupling, r²SCAN's mean masses were 8% off for the electrons of 12 semiconductors and 13% off for the holes of nine, which were mostly too light."}, "notes": ["A carrier's mass is the harmonic mean over directions.", "The distance to the next band is the least at one k-point, among the states within 0.1 eV of the edge.", "Real 4f levels, which are left out, can lie within the gap, and then take the place of a band edge.", "Values are capped at 50 mₑ. A heavier mass is only rough, and the interpolation's noise can make it far too light.", "Coordinates of k are in the reciprocal axes of the conventional cell.", "The remaining notes are on the crystal's structure and ground state.", "Tb and Ho are calculated as trivalent, with their 4f electrons held in the core, so those moments and levels are left out. Their PAW files are pslibrary's, regenerated with an added f projector that was set by agreement with VASP.", "The gap in r²SCAN+rVV10 is usually too narrow, but the 4f levels that are left out, above all Pr's and Tb's, can really lie inside a wide gap, and make the real one narrower still."], "caution": "The crystal's structure or ground state is in some doubt; see the notes after the results.", "values": {"electron_mass_mₑ": 1.5, "electron_masses_by_direction_mₑ": {"along b": 0.92, "at 14° from a": 1.4, "at 14° from the normal to the ab plane": 4.3}, "electron_density_of_states_mass_mₑ": 1.6, "effective_density_of_conduction_states_at_300_K_per_cm3": 4.9e+19, "conduction_bottom_at": "zone-boundary point k = (1, 0, 0)", "distance_to_the_next_conduction_band_eV": 1.44, "hole_mass_mₑ": 2.3, "hole_masses_by_direction_mₑ": {"along b": 0.78, "at 9° from [101]": "over 50", "at 16° from [10−1]": "over 50"}, "hole_density_of_states_mass_mₑ": 8.0, "effective_density_of_valence_states_at_300_K_per_cm3": 5.6e+20, "valence_top_at": "zone-boundary point k = (0.5, 0.5, 0)", "distance_to_the_next_valence_band_eV": 0.52}, "structure": {"cell": {"a": 15.348, "b": 3.811, "c": 10.32, "beta": 118.89}, "sites": [["Tb", "4i", 0.1367, 0, 0.294], ["Ho", "4i", 0.411, 0, 0.0485], ["N", "4i", 0.4247, 0, 0.844], ["Cl", "4i", 0.0545, 0, 0.7443], ["Cl", "4i", 0.2272, 0, 0.113], ["Cl", "4i", 0.3397, 0, 0.4836]], "relaxed_in": "r²SCAN+rVV10", "starting_structure": "a calculated one from the Open Quantum Materials Database"}, "ground_state": {"method": "r²SCAN+rVV10", "program": "our DFT code", "energy_above_hull_meV_per_atom": 4, "magnetic_order_without_4f_moments": "none"}, "notes_on_the_results": {"notes": ["Holes, whose edge lies at the zone-boundary point k = (0.5, 0.5, 0): 0.78 mₑ along b, 2300 at 9° from [101] and 7100 at 16° from [10−1], with a harmonic mean of 2.34. Their density-of-states mass, with all bands and valleys, is 7.97 mₑ. At the edge's own wavevector, the next band lies 0.72 eV lower. Among the states within 0.1 eV of the edge, that vertical distance falls to about 0.52 eV.", "The remaining notes are on the crystal's structure and ground state.", "The crystal's strongest bonds, judged by their lengths, formed layers before its relaxation, and now form a three-dimensional network."]}, "run_times": {"this_property": ["Our DFT code, r²SCAN+rVV10 single point with band energies, 5 runs (12 atoms, 36 k-points): from 5 s (bands at 64 k-points) to 16 s (bands at 320 k-points) on 16 vCPUs, summing to 58 s.", "Our DFT code, r²SCAN+rVV10 single point with band energies (12 atoms, 36 k-points, bands at 1 k-point): 13 s on 4 vCPUs (Intel Xeon).", "BoltzTraP2, band interpolation and Boltzmann transport (12 atoms, 2 bands, 569 irreducible k-points): 4 s on 4 vCPUs (Intel Xeon).", "Together these used 17 vCPU-minutes."]}}